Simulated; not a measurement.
{"guest": "Sc", "face": "CoSi(100)", "about": "Sc in place of Co, from the face inwards. That bears on whether it gathers at the face of a growing film of CoSi, or is buried in it. The face was cut from the crystal with a = 4.42 Å, with Co and Si outermost. In r²SCAN+rVV10 a thinner clean slab has a lower magnetic state, which isn't used.", "method": "Plane-wave PAW DFT in VASP 6.6.1, with its usual datasets at 450 eV. rev-vdW-DF2 made the structures, from the proposals of the learned potential PET-MAD. RPBE, BEEF-vdW and r²SCAN+rVV10 are single points on those, with all lengths scaled to each one's own lattice. The face is an ideal one, in a small cell with no other defect, and energies are electronic unless they say otherwise. The slab is Co40Si40, 9.7 Å thick with its lowest 24 atoms held, in a cell of 0.78 nm² by 23.3 Å. Its k-mesh is 3×3 for structures and 4×4 shifted for energies, which are extrapolated from a Gaussian smearing of 0.2 eV, and have a dipole correction. The slab's runs have no spin, and each state was tested for a magnet from one start in rev-vdW-DF2. Against rev-vdW-DF2's, lengths are +0.9% in RPBE, +0.3% in BEEF-vdW, -0.9% in r²SCAN+rVV10. The guest is counted from solid Sc, and the atom that it replaces from ferromagnetic solid Co, which needn't be in equilibrium with this compound.", "search": "One Co atom was replaced in each of 4 of its planes. At each site, PET-MAD relaxed 32 starts up to 1.5 Å off the site, and DFT the lowest one or two that stayed within 2.4 Å of it and left the other atoms on theirs. Any structure in which whole planes of the film had slid was set aside, even if lower, since these values are for the unfaulted film. The guest may be lower between the atoms, on top of the face, or where a neighbour has filled the site, none of which is sought here, and nor is any barrier.", "known_errors": ["Our check against measurements, mostly quoted ones, had only lone atoms in pure metals, with no halogen and only two on a lattice site. It added the interstitials' zero-point energies. For the deepest H's energy against the enthalpy of solution in the bulk, in 14 cases (H), rev-vdW-DF2 was off by a mean 0.11 eV (24% of their mean size), and by 21% in the changes between them, which met our mark. The first figure is 42% in RPBE, 52% in BEEF-vdW and 23% in r²SCAN+rVV10. For the face's state against the deepest, beside the enthalpy of segregation, in 15 cases (C, S, Si and H), rev-vdW-DF2 was off by a mean 0.29 eV (23% of their mean size), and by 56% in the changes between them, which missed our mark. The first figure is 25% in RPBE, 25% in BEEF-vdW and 30% in r²SCAN+rVV10. Those on a lattice site were off by 0.70 eV (50%) and 0.75 eV (79%), against measurements that we had marked beforehand as weak.", "In random samples, the differences between a case's states and tops moved by a mean 0.01 eV (1% of their mean size) and at most 0.10 eV, in 174 cases, with two more k-points each way in rev-vdW-DF2. Lone atoms' formation energies then moved by a mean 0.01 eV (1% of their mean size) and at most 0.14 eV, in 171 cases. The Bader charges' grid wasn't tested.", "Our DFT code, a second code with its own datasets, differed on the energies between states and tops by a mean 0.02 eV (1% of their mean size) and at most 0.14 eV, in 122 cases, and in r²SCAN+rVV10 by a mean 0.02 eV (1% of their mean size) and at most 0.15 eV, in 122 cases. It didn't repeat the formation energies.", "On lattice sites, a larger slab moved those differences in rev-vdW-DF2 by a mean 0.11 eV (13% of their mean size) and at most 0.53 eV, in 18 cases, and the formation energies by a mean 0.09 eV (5% of their mean size) and at most 0.59 eV, in 20 cases.", "Between the atoms, a larger slab moved those differences in rev-vdW-DF2 by a mean 0.08 eV (4% of their mean size) and at most 0.37 eV, in 9 cases, and the formation energies by a mean 0.05 eV (4% of their mean size) and at most 0.20 eV, in 9 cases.", "With three times the starts, on the same potential, 1 of 119 states and 1 of 15 tops were new or over 0.05 eV lower."], "sites": [{"site_under_the_outermost_atoms_Å": 0.1, "the_guest_lies": "beside or over the vacancy, rather than in it", "formation_energy_eV": {"rev-vdW-DF2": -0.38, "RPBE": -0.25, "BEEF-vdW": -0.34, "r²SCAN+rVV10": -0.61, "range": "0.36 eV, 91% of their mean size", "signs": "agree"}, "energy_over_that_at_4.3_Å_eV": {"rev-vdW-DF2": -2.39, "RPBE": -2.35, "BEEF-vdW": -2.41, "r²SCAN+rVV10": -2.93, "range": "0.58 eV, 23% of their mean size", "signs": "agree"}, "in_rev-vdW-DF2": {"move_off_the_site_Å": 0.8, "height_over_the_clean_face's_outermost_atoms_Å": 0.73, "nearest_neighbours_Å": {"Si": [2.61, 2.63, 2.71, 2.79, 3.06], "Co": [2.84, 3.01, 3.16]}, "bader_charge_e": 1.34, "largest_move_of_a_film_atom_Å": 0.24, "it_and_its_neighbours_Å": "Sc 0.00 0.00 0.73; Si 1.01 2.32 0.06; Si -2.16 -0.17 -0.77; Si 0.99 -2.42 0.01; Si 2.38 -0.20 -0.73; Co -1.22 2.04 -0.82; Co -1.20 -2.27 -0.85; Si 0.15 -1.00 -2.16; Co 1.00 1.13 -2.05"}}, {"site_under_the_outermost_atoms_Å": 0.9, "the_guest_lies": "beside or over the vacancy, rather than in it", "formation_energy_eV": {"rev-vdW-DF2": -0.41, "RPBE": -0.17, "BEEF-vdW": -0.17, "r²SCAN+rVV10": -0.49, "range": "0.32 eV, 103% of their mean size", "signs": "agree"}, "energy_over_that_at_4.3_Å_eV": {"rev-vdW-DF2": -2.42, "RPBE": -2.27, "BEEF-vdW": -2.24, "r²SCAN+rVV10": -2.81, "range": "0.57 eV, 23% of their mean size", "signs": "agree"}, "in_rev-vdW-DF2": {"move_off_the_site_Å": 0.83, "height_over_the_clean_face's_outermost_atoms_Å": -0.31, "nearest_neighbours_Å": {"Si": [2.6, 2.6, 2.77, 2.77, 2.9, 2.92, 3.1], "Co": [2.66, 2.85, 2.98, 2.99, 3.15]}, "bader_charge_e": 1.42, "largest_move_of_a_film_atom_Å": 1.2, "it_and_its_neighbours_Å": "Sc 0.00 0.00 -0.31; Si -0.32 -2.56 -0.63; Si -0.31 2.56 0.00; Co -1.52 -1.11 -2.19; Si -2.51 -0.17 0.84; Si 2.75 -0.08 -0.03; Co 1.91 2.10 -0.10; Si 1.92 1.16 -2.16; Si 0.62 -1.03 -2.97; Co 1.91 -2.29 -0.12; Co -0.26 1.07 -3.09; Si -2.30 1.13 -2.06; Co -2.45 1.95 0.05"}}, {"site_under_the_outermost_atoms_Å": 3.0, "the_guest_lies": "in the site", "formation_energy_eV": {"rev-vdW-DF2": 1.17, "RPBE": 1.32, "BEEF-vdW": 1.32, "r²SCAN+rVV10": 1.31, "range": "0.15 eV, 12% of their mean size", "signs": "agree"}, "energy_over_that_at_4.3_Å_eV": {"rev-vdW-DF2": -0.84, "RPBE": -0.79, "BEEF-vdW": -0.76, "r²SCAN+rVV10": -1.01, "range": "0.25 eV, 29% of their mean size", "signs": "agree"}, "in_rev-vdW-DF2": {"move_off_the_site_Å": 0.45, "height_over_the_clean_face's_outermost_atoms_Å": -2.62, "nearest_neighbours_Å": {"Co": [2.5, 2.52, 2.7, 2.74, 2.89], "Si": [2.52, 2.55, 2.6, 2.61, 2.68, 2.72, 2.84]}, "bader_charge_e": 1.3, "largest_move_of_a_film_atom_Å": 0.75, "it_and_its_neighbours_Å": "Sc 0.00 0.00 -2.62; Co 0.91 -1.47 -0.82; Si -2.47 -0.07 -2.12; Co -1.32 2.10 -2.16; Si 0.92 2.35 -3.02; Si 2.52 -0.17 -2.01; Si 0.86 -2.45 -2.95; Si -1.39 -1.48 -4.37; Co -1.33 -2.30 -2.15; Si -0.02 0.72 -5.24; Co 2.08 0.76 -4.24; Si -0.02 0.83 0.10; Co -2.22 0.76 -4.31"}}, {"site_under_the_outermost_atoms_Å": 4.3, "the_guest_lies": "in the site", "formation_energy_eV": {"rev-vdW-DF2": 2.01, "RPBE": 2.1, "BEEF-vdW": 2.07, "r²SCAN+rVV10": 2.32, "range": "0.31 eV, 15% of their mean size", "signs": "agree"}, "in_rev-vdW-DF2": {"move_off_the_site_Å": 0.08, "height_over_the_clean_face's_outermost_atoms_Å": -4.28, "nearest_neighbours_Å": {"Si": [2.52, 2.53, 2.55, 2.55, 2.6, 2.61, 2.63], "Co": [2.57, 2.6, 2.66, 2.7, 2.7, 2.74]}, "bader_charge_e": 1.26, "largest_move_of_a_film_atom_Å": 0.31, "it_and_its_neighbours_Å": "Sc 0.00 0.00 -4.28; Si -1.45 1.47 -2.83; Si -2.36 0.01 -5.19; Si 0.86 2.40 -4.34; Si 0.01 -0.80 -1.86; Co 2.08 -0.87 -3.06; Co -1.25 -2.08 -5.21; Si 0.95 -2.42 -4.34; Si 2.42 0.00 -5.26; Si 0.00 -0.90 -6.75; Co 0.90 1.28 -6.43; Co 0.86 1.37 -2.12; Co -2.22 -0.83 -2.99; Co -1.31 2.22 -5.21"}}], "doubts": ["Some of these results are doubtful; see the notes after them."], "notes_on_the_results": {"doubts": ["The clean slab may be a magnet, as its test with spin gave no usable energy."]}, "run_times": ["rev-vdW-DF2 single points on a crystal at several volumes in VASP, 3 runs (2 to 8 atoms): 432 to 525 s each on 16 vCPUs (AMD EPYC).", "RPBE single points on a crystal at several volumes in VASP, 3 runs (2 to 8 atoms): 56 to 93 s each on 16 vCPUs (AMD EPYC).", "BEEF-vdW single points on a crystal at several volumes in VASP, 3 runs (2 to 8 atoms): 399 to 598 s each on 16 vCPUs (AMD EPYC).", "r²SCAN+rVV10 single points on a crystal at several volumes in VASP, 3 runs (2 to 8 atoms): 214 to 354 s each on 16 vCPUs (AMD EPYC).", "a search with the learned potential PET-MAD, 5 runs (80 atoms): 78 to 114 s each on 16 vCPUs (AMD EPYC).", "rev-vdW-DF2 relaxation of a slab in VASP, with the learned potential PET-MAD choosing the steps, 8 runs (80 atoms): 737 to 2,074 s each on 16 vCPUs (AMD EPYC, Intel Xeon).", "rev-vdW-DF2 single point on a slab in VASP, with Bader's charges by critic2, 5 runs (80 atoms): 739 to 1,143 s each on 16 vCPUs (AMD EPYC, Intel Xeon).", "RPBE, BEEF-vdW and r²SCAN+rVV10 single points on a slab in VASP, 5 runs (80 atoms): 2,099 to 6,064 s each on 16 vCPUs (AMD EPYC).", "rev-vdW-DF2 test for spin in VASP, 5 runs (80 atoms): 2,765 to 12,024 s each on 16 vCPUs (AMD EPYC)."]}